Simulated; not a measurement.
{"formula": "SbF3", "space_group": "Ama2", "property": "relaxed structure and formation energy", "method": {"name": "r²SCAN+rVV10", "program": "our DFT code", "known_error": "On crystals of molecules or chains in our tests, it missed measured formation enthalpies by 0.07 eV per atom and volumes by 3% on average; but in 131 F-rich crystals, r²SCAN+rVV10, mostly without a U, made every volume smaller than the measured one, by 6% on average. Its competing phases and elements may have used any of our builds. Put on one zero, their energies agreed within 0.13 meV per atom in nine of ten, but about one magnetic run in fifty ended in another state."}, "notes": ["A learned potential took the relaxation's first steps, and DFT finished it. No distortion of lower symmetry was looked for, except any that an order of spins or orbitals brings, so the crystal may be unstable against one.", "The values with spin–orbit coupling rest on a further run, with no atom moved. All the others leave it out. In our tests on six compounds, our DFT code and VASP differed by 0.01 eV per atom on average in the coupling's effect on the formation energy.", "The hull is built from a list of measured and predicted phases of these elements, in the same method. Most of those were relaxed by a learned potential and then loosely by DFT, which in a few left the potential's cell as it was.", "A label such as F1 counts that element's sites, in the structure's order.", "The formation energy is relative to rhombohedral Sb and F₂ molecules.", "The gap of a halide in r²SCAN+rVV10 is typically 25 to 35% too narrow, by our tests.", "With spin–orbit coupling a gap in r²SCAN+rVV10 is usually too narrow, so it needn't be nearer the real one than the gap without."], "values": {"formation_energy_eV_per_atom": -2.51, "energy_above_hull_meV_per_atom": 0, "cohesive_energy_eV_per_atom": 3.87, "band_gap_eV": 5.06, "gap_is_direct": false, "least_direct_gap_eV": 5.53, "density_g_per_cm3": 4.78, "volume_Å3_per_atom": 15.52, "magnetic_order": "none", "formation_energy_with_spin_orbit_eV_per_atom": -2.498, "band_gap_with_spin_orbit_eV": 4.93, "least_direct_gap_with_spin_orbit_eV": 5.21, "dimensions_of_bonding": 1, "is_polar": true, "nearest_neighbours_Å": {"Sb–F": 1.97}, "neighbours": {"Sb": "6 F (3 at 1.97 to 1.98 and 3 at 2.47 to 2.53 Å) [SbF₃ trigonal pyramid]", "F1": "2 Sb at 1.98 and 2.47 Å (156° apart)", "F2": "2 Sb at 1.97 and 2.53 Å (151° apart)"}, "lowest_mixture_of_other_formulas": [{"formula": "Sb2F7", "space_group": "P2_1/m", "share_of_atoms": 0.964, "formation_energy_eV_per_atom": -2.521, "structure_is_from": "the Materials Project"}, {"formula": "Sb", "share_of_atoms": 0.036}], "energy_above_that_mixture_meV_per_atom": -79}, "measured": ["Measured at an unlisted temperature: a = 7.260 Å, b = 7.460 Å and c = 4.950 Å (Journal of the Chemical Society A: Inorganic, Physical, Theoretical, page 2751, 1970; COD 1527327). The relaxed volume is 7.4% smaller. In the measured cell, the relaxed fractional coordinates put every atom within 0.11 Å of its measured place. One Sb atom's 3 nearest F in the measured crystal lie at a mean of 1.92 Å, and in the relaxed one the same atoms lie at a mean of 1.97 Å. Either the calculation or the measurement may be at fault, since published coordinates are often much less sure than the cell.", "The measured melting point is 560 K (quoted by Seko et al., arXiv:1310.1546, 2013).", "The measured quadrupole coupling of its Sb atoms is 527.1 MHz, for ¹²¹Sb, at 298 K, by nuclear quadrupole resonance (quoted by Zemnukhova and Davidovich, Zeitschrift für Naturforschung A, 1998).", "The measured asymmetry of the field gradient of its Sb atoms is 0.052, at 298 K, by nuclear quadrupole resonance (quoted by Zemnukhova and Davidovich, Zeitschrift für Naturforschung A, 1998).", "The measured isomer shift of its Sb atoms is −6.04 mm/s, against InSb, by Mössbauer spectroscopy (quoted by Ravenek et al., Chemical Physics, 1983).", "Measured: cohesive energy 3.66 eV per atom (heats of formation).", "Measured: cohesive energy 352 kcal/mol (298 K).", "Measured: density 4.42 g/cm³ (single crystal, X-ray density, X-ray diffraction).", "Measured: density 4.43 g/cm³ (calculated from X-ray cell).", "Measured: density 4.379 g/cm³ (orthorhombic, 294 K).", "Measured: formation enthalpy -915.5 kJ/mol (orthorhombic, 298 K).", "Measured: formation enthalpy -909 kJ/mol (298 K).", "Measured: optical gap 4.3 eV (UV-vis-NIR absorption edge).", "Measured: volume 16.76 Å³/atom (diffraction)."], "structure": {"cell": {"a": 7.207, "b": 7.296, "c": 4.722}, "sites": [["Sb", "4b", 0.25, 0.2061, 0], ["F", "4b", 0.25, 0.4616, 0.1397], ["F", "8c", 0.0715, 0.2945, 0.7154]], "relaxed_in": "r²SCAN+rVV10", "before_relaxation": {"source": "a measured one from the Crystallography Open Database", "space_group": "Ama2", "cell": {"a": 7.26, "b": 7.46, "c": 4.95}, "sites": [["Sb", "4b", 0.25, 0.2138, 0], ["F", "4b", 0.25, 0.4474, 0.153], ["F", "8c", 0.0685, 0.294, 0.7398]]}}, "notes_on_the_results": {"notes": ["Its volume ends 7% smaller than in the measured structure from which it began. The calculation leaves out thermal and zero-point expansion.", "Through its 6 F, Sb shares corners with 6 Sb (Sb–F–Sb 151 to 156°).", "The strongest bonds, judged by their lengths, form chains, and the shortest contact between those is Sb–F at 2.53 Å.", "Another structure of this formula, one built by analogy with a form of BiF₃, in space group Pnma, lies 5 meV per atom above the crystal, which counts as a tie, and its volume is about 2% smaller.", "The relaxed crystal is itself among the listed phases, one from the Materials Project, and the Materials Project or the COD lists a sample in its space group.", "No moments survive from a start with parallel spins.", "The band gap is indirect, from a point near k = (0.08, 1, 0) to Γ. The least direct gap lies at a point near k = (0.25, 0.75, 0). Here k is in the reciprocal axes of the conventional cell."]}, "run_times": {"relaxation_and_ground_state": ["Our DFT code, r²SCAN+rVV10 single point, 2 runs (8 atoms): 5 s (48 k-points) and 13 s (96 k-points, spin-polarised) on 4 vCPUs (AMD EPYC).", "Our DFT code, r²SCAN+rVV10 relaxation (8 atoms, 96 k-points, 10 steps): 20 s on 4 vCPUs (AMD EPYC).", "Our DFT code, r²SCAN+rVV10 relaxation (8 atoms, 288 k-points, 2 steps): 6 s on 16 vCPUs (Intel Xeon).", "Our DFT code, r²SCAN+rVV10 single point with band energies, 2 runs (8 atoms, 96 k-points): 8 s (bands at 19 k-points) and 13 s (bands at 78 k-points) on 4 vCPUs (AMD EPYC).", "Our DFT code, r²SCAN+rVV10+SOC single point with band energies, 2 runs (8 atoms, 48 k-points): 11 s (bands at 13 k-points) and 27 s (with a search for the band edges over many further k-points) on 4 vCPUs.", "Together these used 8.1 vCPU-minutes."]}}